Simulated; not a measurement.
{"material": "amorphous Er₀.₆Si₀.₄O₁.₇ on GaN", "family": "amorphous insulators on GaN and silicon carbide", "design": {"channel": "GaN", "host": "Er", "guest": "Si", "share": 0.4, "nitrogen": 0}, "what": "one periodic stack of amorphous Er₀.₆Si₀.₄O₁.₇ and GaN(0001), with two interfaces", "formula": "Er24Ga120H18N120O77Si16", "method": "Quenched from the melt with the learned potential PET-MAD, and partly relaxed in r²SCAN (our DFT code) with the channel's inner planes held. The barriers use this stack's line-up, HSE06 edges for the channel, and dielectric-dependent PBE0 edges for the vibrating glass. The channel is two mirrored halves, whose backs are capped with hydrogen and face each other across a gap.", "check_against_measurements": {"summary": "Barriers for holes were compared with 18 photoemission values from three groups, mostly of simple oxides on GaN. A change of insulator within one group's values was 0.63 eV off, against 1.03 eV for predicting no change, but among the metal oxides alone it was hardly better than predicting no change. Barriers for electrons failed the same check (1.6 eV off, no better than no change), and oxynitrides, the interface's own dipole and the other properties are unchecked.", "properties": {"barrier for holes": {"bar": "missed, with an error in a change of 0.63 eV, where 0.5 was allowed and predicting no change gives 1.03", "least_change_taken_as_resolved": "0.65 eV"}}, "failed": {"barrier for electrons": "an error in a change of 1.63 eV, against a bar of 0.50 and 1.60 for predicting no change"}}, "known_limit": "Against 12 measured cases on GaN and SiC, ten of this method's conduction edges were within about 0.8 eV, as often high as low. MgO's was about 3 eV too low, and that of an oxide of Al and Ti 1.5 eV too high. So a change in the barrier for electrons between insulators was no better than predicting none. Where our DFT code holds a lanthanide's 4f shell in the core, it uses pslibrary's PAW files with an added f projector. That projector was set by agreement with VASP, so a repeat in VASP isn't wholly independent.", "caveats": ["The learned potential treated Er as Y. DFT has Er with its 4f shell in the core, so the edges leave out any 4f levels.", "By our own rule, a cell is partly crystallised if its cations' strongest Bragg peak is over half a perfect crystal's. Glassy ones have 0.15 to 0.4 of it, and some lie between.", "The hybrid's gaps of these glasses can miss those of real films by about 2 eV either way. Silica's is 9.9 eV against a measured 8.9 (Afanas'ev and Stesmans, 2000), and MgO's barriers on GaN are 2.3 eV for holes and 0.1 for electrons, against a measured 1.2 and 2.8 (Supardan and colleagues, 2019)."], "quench_ps": 13.8, "partly_crystallised": false, "strongest_bragg_peak_of_the_cations": 0.216, "barriers_ev": {"electrons": 2.456, "holes": 1.24}, "r2scan_gap_at_one_k_point_ev": 2.092, "largest_force_left_ev_angstrom": 0.112, "structure_from_learned_potential": {"lattice_angstrom": [[9.567, 5.524, 0.0], [-9.567, 5.524, 0.0], [0.0, 0.0, 46.069]], "sites_fractional": [["Ga", 0.997, 0.5014, 0.6046], ["Ga", 0.1584, 0.827, 0.6112], ["Ga", 0.9966, 0.0028, 0.6079], ["Ga", 0.1571, 0.334, 0.6086], ["Ga", 0.336, 0.6699, 0.6109], ["Ga", 0.3345, 0.1727, 0.6114], ["Ga", 0.4965, 0.5003, 0.6084], ["Ga", 0.6654, 0.8328, 0.6068], ["Ga", 0.4989, 0.0043, 0.603], ["Ga", 0.6627, 0.3426, 0.612], ["Ga", 0.8341, 0.6728, 0.6078], ["Ga", 0.8261, 0.1654, 0.6072], ["N", 0.1714, 0.6697, 0.595], ["N", 0.3276, 0.9989, 0.5973], ["N", 0.1672, 0.17, 0.5964], ["N", 0.3279, 0.501, 0.5955], ["N", 0.4998, 0.8372, 0.595], ["N", 0.4968, 0.3338, 0.5947], ["N", 0.6644, 0.6678, 0.5943], ["N", 0.8289, 0.9991, 0.5932], ["N", 0.6621, 0.1751, 0.5955], ["N", 0.8268, 0.5025, 0.5945], ["N", 0.0016, 0.8389, 0.5945], ["N", 0.9918, 0.3284, 0.5931], ["Ga", 0.1686, 0.668, 0.5528], ["Ga", 0.3303, 0.9999, 0.553], ["Ga", 0.1673, 0.1675, 0.5533], ["Ga", 0.3326, 0.5002, 0.5531], ["Ga", 0.4997, 0.8322, 0.5519], ["Ga", 0.4999, 0.3332, 0.553], ["Ga", 0.6665, 0.6662, 0.5522], ["Ga", 0.8331, 0.9997, 0.5518], ["Ga", 0.6677, 0.1699, 0.5522], ["Ga", 0.831, 0.4997, 0.5525], ["Ga", 0.0003, 0.834, 0.5526], ["Ga", 0.9996, 0.3322, 0.5516], ["N", 0.0, 0.5, 0.5388], ["N", 0.1667, 0.8333, 0.5388], ["N", 0.0, 0.0, 0.5388], ["N", 0.1667, 0.3333, 0.5388], ["N", 0.3333, 0.6667, 0.5388], ["N", 0.3333, 0.1667, 0.5388], ["N", 0.5, 0.5, 0.5388], ["N", 0.6667, 0.8333, 0.5388], ["N", 0.5, 0.0, 0.5388], ["N", 0.6667, 0.3333, 0.5388], ["N", 0.8333, 0.6667, 0.5388], ["N", 0.8333, 0.1667, 0.5388], ["Ga", 0.0, 0.5, 0.4963], ["Ga", 0.1667, 0.8333, 0.4963], ["Ga", 0.0, 0.0, 0.4963], ["Ga", 0.1667, 0.3333, 0.4963], ["Ga", 0.3333, 0.6667, 0.4963], ["Ga", 0.3333, 0.1667, 0.4963], ["Ga", 0.5, 0.5, 0.4963], ["Ga", 0.6667, 0.8333, 0.4963], ["Ga", 0.5, 0.0, 0.4963], ["Ga", 0.6667, 0.3333, 0.4963], ["Ga", 0.8333, 0.6667, 0.4963], ["Ga", 0.8333, 0.1667, 0.4963], ["N", 0.1667, 0.6667, 0.4824], ["N", 0.3333, 1.0, 0.4824], ["N", 0.1667, 0.1667, 0.4824], ["N", 0.3333, 0.5, 0.4824], ["N", 0.5, 0.8333, 0.4824], ["N", 0.5, 0.3333, 0.4824], ["N", 0.6667, 0.6667, 0.4824], ["N", 0.8333, 1.0, 0.4824], ["N", 0.6667, 0.1667, 0.4824], ["N", 0.8333, 0.5, 0.4824], ["N", 0.0, 0.8333, 0.4824], ["N", 1.0, 0.3333, 0.4824], ["Ga", 0.1667, 0.6667, 0.4399], ["Ga", 0.3333, 1.0, 0.4399], ["Ga", 0.1667, 0.1667, 0.4399], ["Ga", 0.3333, 0.5, 0.4399], ["Ga", 0.5, 0.8333, 0.4399], ["Ga", 0.5, 0.3333, 0.4399], ["Ga", 0.6667, 0.6667, 0.4399], ["Ga", 0.8333, 1.0, 0.4399], ["Ga", 0.6667, 0.1667, 0.4399], ["Ga", 0.8333, 0.5, 0.4399], ["Ga", 0.0, 0.8333, 0.4399], ["Ga", 1.0, 0.3333, 0.4399], ["N", 0.0, 0.5, 0.426], ["N", 0.1667, 0.8333, 0.426], ["N", 0.0, 0.0, 0.426], ["N", 0.1667, 0.3333, 0.426], ["N", 0.3333, 0.6667, 0.426], ["N", 0.3333, 0.1667, 0.426], ["N", 0.5, 0.5, 0.426], ["N", 0.6667, 0.8333, 0.426], ["N", 0.5, 0.0, 0.426], ["N", 0.6667, 0.3333, 0.426], ["N", 0.8333, 0.6667, 0.426], ["N", 0.8333, 0.1667, 0.426], ["Ga", 0.0, 0.5, 0.3835], ["Ga", 0.1667, 0.8333, 0.3835], ["Ga", 0.0, 0.0, 0.3835], ["Ga", 0.1667, 0.3333, 0.3835], ["Ga", 0.3333, 0.6667, 0.3835], ["Ga", 0.3333, 0.1667, 0.3835], ["Ga", 0.5, 0.5, 0.3835], ["Ga", 0.6667, 0.8333, 0.3835], ["Ga", 0.5, 0.0, 0.3835], ["Ga", 0.6667, 0.3333, 0.3835], ["Ga", 0.8333, 0.6667, 0.3835], ["Ga", 0.8333, 0.1667, 0.3835], ["N", 0.1667, 0.6667, 0.3696], ["N", 0.3333, 1.0, 0.3696], ["N", 0.1667, 0.1667, 0.3696], ["N", 0.3333, 0.5, 0.3696], ["N", 0.5, 0.8333, 0.3696], ["N", 0.5, 0.3333, 0.3696], ["N", 0.6667, 0.6667, 0.3696], ["N", 0.8333, 1.0, 0.3696], ["N", 0.6667, 0.1667, 0.3696], ["N", 0.8333, 0.5, 0.3696], ["N", 0.0, 0.8333, 0.3696], ["N", 1.0, 0.3333, 0.3696], ["H", 0.3333, 1.0, 0.3475], ["H", 0.1667, 0.1667, 0.3475], ["H", 0.3333, 0.5, 0.3475], ["H", 0.5, 0.8333, 0.3475], ["H", 0.6667, 0.6667, 0.3475], ["H", 0.6667, 0.1667, 0.3475], ["H", 0.8333, 0.5, 0.3475], ["H", 0.0, 0.8333, 0.3475], ["H", 1.0, 0.3333, 0.3475], ["Ga", 0.0023, 0.496, 0.9989], ["Ga", 0.1703, 0.8324, 0.0014], ["Ga", 0.0045, 0.9983, 0.9977], ["Ga", 0.1678, 0.3302, 0.0014], ["Ga", 0.34, 0.6677, 0.9998], ["Ga", 0.3427, 0.1628, 0.0032], ["Ga", 0.4981, 0.4961, 0.9977], ["Ga", 0.6704, 0.8289, 0.9971], ["Ga", 0.5068, 0.9956, 0.0055], ["Ga", 0.6719, 0.3335, 0.0003], ["Ga", 0.8363, 0.6644, 0.9998], ["Ga", 0.8351, 0.1654, 0.998], ["N", 0.1683, 0.6633, 0.0128], ["N", 0.3365, 0.9953, 0.0163], ["N", 0.1726, 0.1638, 0.0135], ["N", 0.335, 0.4983, 0.0138], ["N", 0.5061, 0.8279, 0.0153], ["N", 0.5056, 0.3335, 0.0138], ["N", 0.6672, 0.6618, 0.0128], ["N", 0.8375, 0.9996, 0.0117], ["N", 0.6714, 0.1677, 0.0145], ["N", 0.8388, 0.4993, 0.014], ["N", 0.0026, 0.8322, 0.0136], ["N", 0.0007, 0.3302, 0.0139], ["Ga", 0.1667, 0.6656, 0.0559], ["Ga", 0.3331, 0.9992, 0.0578], ["Ga", 0.1666, 0.1658, 0.0562], ["Ga", 0.3342, 0.4999, 0.056], ["Ga", 0.5011, 0.8312, 0.0569], ["Ga", 0.5016, 0.3347, 0.0563], ["Ga", 0.6664, 0.6662, 0.0553], ["Ga", 0.8335, 0.9998, 0.055], ["Ga", 0.6687, 0.1682, 0.0567], ["Ga", 0.8345, 0.5004, 0.0562], ["Ga", 0.9999, 0.8334, 0.0561], ["Ga", 0.9995, 0.3328, 0.0561], ["N", 0.0, 0.5, 0.0703], ["N", 0.1667, 0.8333, 0.0703], ["N", 0.0, 0.0, 0.0703], ["N", 0.1667, 0.3333, 0.0703], ["N", 0.3333, 0.6667, 0.0703], ["N", 0.3333, 0.1667, 0.0703], ["N", 0.5, 0.5, 0.0703], ["N", 0.6667, 0.8333, 0.0703], ["N", 0.5, 0.0, 0.0703], ["N", 0.6667, 0.3333, 0.0703], ["N", 0.8333, 0.6667, 0.0703], ["N", 0.8333, 0.1667, 0.0703], ["Ga", 0.0, 0.5, 0.1128], ["Ga", 0.1667, 0.8333, 0.1128], ["Ga", 0.0, 0.0, 0.1128], ["Ga", 0.1667, 0.3333, 0.1128], ["Ga", 0.3333, 0.6667, 0.1128], ["Ga", 0.3333, 0.1667, 0.1128], ["Ga", 0.5, 0.5, 0.1128], ["Ga", 0.6667, 0.8333, 0.1128], ["Ga", 0.5, 0.0, 0.1128], ["Ga", 0.6667, 0.3333, 0.1128], ["Ga", 0.8333, 0.6667, 0.1128], ["Ga", 0.8333, 0.1667, 0.1128], ["N", 0.1667, 0.6667, 0.1266], ["N", 0.3333, 1.0, 0.1266], ["N", 0.1667, 0.1667, 0.1266], ["N", 0.3333, 0.5, 0.1266], ["N", 0.5, 0.8333, 0.1266], ["N", 0.5, 0.3333, 0.1266], ["N", 0.6667, 0.6667, 0.1266], ["N", 0.8333, 1.0, 0.1266], ["N", 0.6667, 0.1667, 0.1266], ["N", 0.8333, 0.5, 0.1266], ["N", 0.0, 0.8333, 0.1266], ["N", 1.0, 0.3333, 0.1266], ["Ga", 0.1667, 0.6667, 0.1691], ["Ga", 0.3333, 1.0, 0.1691], ["Ga", 0.1667, 0.1667, 0.1691], ["Ga", 0.3333, 0.5, 0.1691], ["Ga", 0.5, 0.8333, 0.1691], ["Ga", 0.5, 0.3333, 0.1691], ["Ga", 0.6667, 0.6667, 0.1691], ["Ga", 0.8333, 1.0, 0.1691], ["Ga", 0.6667, 0.1667, 0.1691], ["Ga", 0.8333, 0.5, 0.1691], ["Ga", 0.0, 0.8333, 0.1691], ["Ga", 1.0, 0.3333, 0.1691], ["N", 0.0, 0.5, 0.183], ["N", 0.1667, 0.8333, 0.183], ["N", 0.0, 0.0, 0.183], ["N", 0.1667, 0.3333, 0.183], ["N", 0.3333, 0.6667, 0.183], ["N", 0.3333, 0.1667, 0.183], ["N", 0.5, 0.5, 0.183], ["N", 0.6667, 0.8333, 0.183], ["N", 0.5, 0.0, 0.183], ["N", 0.6667, 0.3333, 0.183], ["N", 0.8333, 0.6667, 0.183], ["N", 0.8333, 0.1667, 0.183], ["Ga", 0.0, 0.5, 0.2255], ["Ga", 0.1667, 0.8333, 0.2255], ["Ga", 0.0, 0.0, 0.2255], ["Ga", 0.1667, 0.3333, 0.2255], ["Ga", 0.3333, 0.6667, 0.2255], ["Ga", 0.3333, 0.1667, 0.2255], ["Ga", 0.5, 0.5, 0.2255], ["Ga", 0.6667, 0.8333, 0.2255], ["Ga", 0.5, 0.0, 0.2255], ["Ga", 0.6667, 0.3333, 0.2255], ["Ga", 0.8333, 0.6667, 0.2255], ["Ga", 0.8333, 0.1667, 0.2255], ["N", 0.1667, 0.6667, 0.2394], ["N", 0.3333, 1.0, 0.2394], ["N", 0.1667, 0.1667, 0.2394], ["N", 0.3333, 0.5, 0.2394], ["N", 0.5, 0.8333, 0.2394], ["N", 0.5, 0.3333, 0.2394], ["N", 0.6667, 0.6667, 0.2394], ["N", 0.8333, 1.0, 0.2394], ["N", 0.6667, 0.1667, 0.2394], ["N", 0.8333, 0.5, 0.2394], ["N", 0.0, 0.8333, 0.2394], ["N", 1.0, 0.3333, 0.2394], ["H", 0.3333, 1.0, 0.2615], ["H", 0.1667, 0.1667, 0.2615], ["H", 0.3333, 0.5, 0.2615], ["H", 0.5, 0.8333, 0.2615], ["H", 0.6667, 0.6667, 0.2615], ["H", 0.6667, 0.1667, 0.2615], ["H", 0.8333, 0.5, 0.2615], ["H", 0.0, 0.8333, 0.2615], ["H", 1.0, 0.3333, 0.2615], ["O", 0.3395, 0.6852, 0.9015], ["O", 0.6332, 0.7835, 0.8822], ["O", 0.502, 0.5084, 0.647], ["Si", 0.7521, 0.56, 0.7606], ["Er", 0.279, 0.938, 0.8783], ["Si", 0.3596, 0.9907, 0.9515], ["O", 0.3053, 0.359, 0.7902], ["O", 0.3292, 0.8297, 0.7618], ["Er", 0.3632, 0.3123, 0.7387], ["O", 0.8967, 0.3085, 0.6841], ["O", 0.2713, 0.1167, 0.7154], ["O", 0.8083, 0.6955, 0.9011], ["Er", 0.5431, 0.9182, 0.7827], ["Er", 0.0663, 0.0797, 0.7027], ["O", 0.9945, 0.0023, 0.7455], ["O", 0.3959, 0.1643, 0.767], ["O", 0.5164, 0.1454, 0.6909], ["Si", 0.5888, 0.0658, 0.8405], ["O", 0.6569, 0.9737, 0.8286], ["O", 0.2023, 0.8633, 0.9607], ["O", 0.7144, 0.6365, 0.8457], ["O", 0.1696, 0.9644, 0.8414], ["O", 0.1205, 0.7834, 0.6492], ["O", 0.8639, 0.2471, 0.7367], ["Er", 0.9134, 0.324, 0.8705], ["O", 0.1099, 0.1532, 0.8173], ["O", 0.6892, 0.2199, 0.8531], ["Er", 0.2206, 0.1854, 0.9394], ["Er", 0.3242, 0.1509, 0.8127], ["Er", 0.8658, 0.0035, 0.8195], ["O", 0.6333, 0.3496, 0.652], ["O", 0.7719, 0.1055, 0.6447], ["O", 0.8203, 0.2745, 0.7916], ["Si", 0.834, 0.3351, 0.9459], ["O", 0.4828, 0.4653, 0.9583], ["O", 0.8185, 0.1917, 0.9588], ["Er", 0.9704, 0.7492, 0.8305], ["Si", 0.9665, 0.8621, 0.7601], ["Er", 0.9596, 0.4747, 0.7188], ["O", 0.1498, 0.0188, 0.9049], ["O", 0.8167, 0.3399, 0.9112], ["O", 0.0366, 0.0023, 0.9584], ["Er", 0.454, 0.7396, 0.8534], ["Si", 0.1644, 0.7469, 0.7695], ["Er", 0.3674, 0.0073, 0.7287], ["O", 0.1171, 0.4046, 0.8229], ["O", 0.9635, 0.0208, 0.6464], ["O", 0.1436, 0.5199, 0.688], ["O", 0.8464, 0.6638, 0.9599], ["O", 0.478, 0.9601, 0.8637], ["O", 0.8158, 0.5507, 0.7921], ["O", 0.9076, 0.6042, 0.6899], ["O", 0.3344, 0.2381, 0.8588], ["Si", 0.8177, 0.9995, 0.6589], ["Si", 0.4891, 0.2535, 0.6724], ["O", 0.5051, 0.0717, 0.811], ["O", 0.933, 0.148, 0.8589], ["Er", 0.0065, 0.8191, 0.9317], ["O", 0.0163, 0.8748, 0.6893], ["O", 0.2135, 0.322, 0.7116], ["O", 0.1199, 0.7259, 0.8032], ["O", 0.4851, 0.9747, 0.9659], ["Si", 0.7543, 0.7487, 0.8736], ["Si", 0.1868, 0.6513, 0.887], ["O", 0.0393, 0.2625, 0.7753], ["Er", 0.5124, 0.5314, 0.808], ["Si", 0.3893, 0.3849, 0.8772], ["Si", 0.5257, 0.7784, 0.6723], ["Er", 0.6734, 0.5673, 0.6789], ["O", 0.3431, 0.6698, 0.9598], ["O", 0.2645, 0.3413, 0.9018], ["O", 0.0823, 0.5859, 0.7578], ["O", 0.7554, 0.4392, 0.7406], ["Si", 0.0318, 0.4095, 0.6649], ["Si", 0.1467, 0.3036, 0.8027], ["O", 0.8947, 0.8812, 0.8578], ["O", 0.1279, 0.3494, 0.6482], ["O", 0.1603, 0.3176, 0.9614], ["O", 0.5303, 0.9059, 0.6887], ["Er", 0.2055, 0.4909, 0.9346], ["O", 0.5329, 0.6615, 0.6925], ["O", 0.3971, 0.9851, 0.9184], ["O", 0.5441, 0.3425, 0.8168], ["O", 0.3528, 0.1841, 0.651], ["O", 0.4906, 0.3714, 0.6954], ["O", 0.7828, 0.0296, 0.7763], ["O", 0.6576, 0.8215, 0.958], ["O", 0.9048, 0.5055, 0.8457], ["Er", 0.6626, 0.5149, 0.9343], ["O", 0.12, 0.7411, 0.9009], ["O", 0.1088, 0.8462, 0.7547], ["O", 0.9324, 0.8604, 0.7951], ["O", 0.5403, 0.4203, 0.8916], ["O", 0.8456, 0.7006, 0.6472], ["Er", 0.1004, 0.1041, 0.8671], ["O", 0.3669, 0.1371, 0.962], ["Si", 0.8721, 0.1951, 0.7684], ["Er", 0.512, 0.8354, 0.9326], ["Er", 0.7029, 0.1217, 0.7026], ["O", 0.7068, 0.3587, 0.9596], ["O", 0.4128, 0.5079, 0.8543], ["Er", 0.993, 0.4889, 0.8032], ["O", 0.9908, 0.4661, 0.9574], ["O", 0.4938, 0.7173, 0.8063], ["O", 0.5803, 0.0791, 0.7474], ["O", 0.5827, 0.5007, 0.7637], ["O", 0.096, 0.4863, 0.893], ["O", 0.8345, 0.7161, 0.7468], ["O", 0.9749, 0.4783, 0.6423], ["Er", 0.6227, 0.2681, 0.7766], ["Er", 0.322, 0.4711, 0.6785], ["O", 0.829, 0.0153, 0.6931], ["Si", 0.986, 0.7452, 0.6697], ["Er", 0.6773, 0.4167, 0.8544], ["O", 0.2346, 0.7164, 0.855], ["O", 0.3931, 0.6924, 0.6497], ["O", 0.6746, 0.842, 0.6494]]}, "structure_after_r2scan": {"lattice_angstrom": [[9.567, 5.524, 0.0], [-9.567, 5.524, 0.0], [0.0, 0.0, 46.069]], "sites_fractional": [["Ga", 0.9966, 0.5027, 0.6057], ["Ga", 0.1563, 0.8271, 0.6119], ["Ga", 0.997, 0.005, 0.6086], ["Ga", 0.1565, 0.3363, 0.6097], ["Ga", 0.3368, 0.6722, 0.6114], ["Ga", 0.3352, 0.1736, 0.6125], ["Ga", 0.4938, 0.4998, 0.6092], ["Ga", 0.6665, 0.8349, 0.6077], ["Ga", 0.4981, 0.0048, 0.6034], ["Ga", 0.6629, 0.3435, 0.6127], ["Ga", 0.8333, 0.6738, 0.6085], ["Ga", 0.8257, 0.1669, 0.6075], ["N", 0.1708, 0.6704, 0.5956], ["N", 0.3262, 0.999, 0.5977], ["N", 0.168, 0.1726, 0.5972], ["N", 0.3267, 0.5025, 0.5959], ["N", 0.5006, 0.8382, 0.5953], ["N", 0.4969, 0.3346, 0.5953], ["N", 0.6627, 0.6681, 0.595], ["N", 0.8291, 0.0006, 0.5935], ["N", 0.6616, 0.1759, 0.5956], ["N", 0.8269, 0.504, 0.595], ["N", 0.0003, 0.84, 0.5949], ["N", 0.9921, 0.3303, 0.5935], ["Ga", 0.1684, 0.668, 0.5532], ["Ga", 0.3298, 0.9999, 0.5533], ["Ga", 0.1676, 0.1681, 0.5538], ["Ga", 0.3322, 0.5002, 0.5534], ["Ga", 0.4999, 0.8324, 0.5522], ["Ga", 0.4999, 0.3334, 0.5534], ["Ga", 0.6662, 0.6663, 0.5528], ["Ga", 0.8331, 0.9998, 0.552], ["Ga", 0.6676, 0.1702, 0.5524], ["Ga", 0.831, 0.5, 0.5528], ["Ga", 0.0, 0.8342, 0.5529], ["Ga", 0.9997, 0.3326, 0.552], ["N", 0.0, 0.5, 0.5388], ["N", 0.1667, 0.8333, 0.5388], ["N", 0.0, 0.0, 0.5388], ["N", 0.1667, 0.3333, 0.5388], ["N", 0.3333, 0.6667, 0.5388], ["N", 0.3333, 0.1667, 0.5388], ["N", 0.5, 0.5, 0.5388], ["N", 0.6667, 0.8333, 0.5388], ["N", 0.5, 0.0, 0.5388], ["N", 0.6667, 0.3333, 0.5388], ["N", 0.8333, 0.6667, 0.5388], ["N", 0.8333, 0.1667, 0.5388], ["Ga", 0.0, 0.5, 0.4963], ["Ga", 0.1667, 0.8333, 0.4963], ["Ga", 0.0, 0.0, 0.4963], ["Ga", 0.1667, 0.3333, 0.4963], ["Ga", 0.3333, 0.6667, 0.4963], ["Ga", 0.3333, 0.1667, 0.4963], ["Ga", 0.5, 0.5, 0.4963], ["Ga", 0.6667, 0.8333, 0.4963], ["Ga", 0.5, 0.0, 0.4963], ["Ga", 0.6667, 0.3333, 0.4963], ["Ga", 0.8333, 0.6667, 0.4963], ["Ga", 0.8333, 0.1667, 0.4963], ["N", 0.1667, 0.6667, 0.4824], ["N", 0.3333, 1.0, 0.4824], ["N", 0.1667, 0.1667, 0.4824], ["N", 0.3333, 0.5, 0.4824], ["N", 0.5, 0.8333, 0.4824], ["N", 0.5, 0.3333, 0.4824], ["N", 0.6667, 0.6667, 0.4824], ["N", 0.8333, 1.0, 0.4824], ["N", 0.6667, 0.1667, 0.4824], ["N", 0.8333, 0.5, 0.4824], ["N", 0.0, 0.8333, 0.4824], ["N", 1.0, 0.3333, 0.4824], ["Ga", 0.1667, 0.6667, 0.4399], ["Ga", 0.3333, 1.0, 0.4399], ["Ga", 0.1667, 0.1667, 0.4399], ["Ga", 0.3333, 0.5, 0.4399], ["Ga", 0.5, 0.8333, 0.4399], ["Ga", 0.5, 0.3333, 0.4399], ["Ga", 0.6667, 0.6667, 0.4399], ["Ga", 0.8333, 1.0, 0.4399], ["Ga", 0.6667, 0.1667, 0.4399], ["Ga", 0.8333, 0.5, 0.4399], ["Ga", 0.0, 0.8333, 0.4399], ["Ga", 1.0, 0.3333, 0.4399], ["N", 0.0, 0.5, 0.426], ["N", 0.1667, 0.8333, 0.426], ["N", 0.0, 0.0, 0.426], ["N", 0.1667, 0.3333, 0.426], ["N", 0.3333, 0.6667, 0.426], ["N", 0.3333, 0.1667, 0.426], ["N", 0.5, 0.5, 0.426], ["N", 0.6667, 0.8333, 0.426], ["N", 0.5, 0.0, 0.426], ["N", 0.6667, 0.3333, 0.426], ["N", 0.8333, 0.6667, 0.426], ["N", 0.8333, 0.1667, 0.426], ["Ga", 0.0, 0.5, 0.3835], ["Ga", 0.1667, 0.8333, 0.3835], ["Ga", 0.0, 0.0, 0.3835], ["Ga", 0.1667, 0.3333, 0.3835], ["Ga", 0.3333, 0.6667, 0.3835], ["Ga", 0.3333, 0.1667, 0.3835], ["Ga", 0.5, 0.5, 0.3835], ["Ga", 0.6667, 0.8333, 0.3835], ["Ga", 0.5, 0.0, 0.3835], ["Ga", 0.6667, 0.3333, 0.3835], ["Ga", 0.8333, 0.6667, 0.3835], ["Ga", 0.8333, 0.1667, 0.3835], ["N", 0.1667, 0.6667, 0.3696], ["N", 0.3333, 1.0, 0.3696], ["N", 0.1667, 0.1667, 0.3696], ["N", 0.3333, 0.5, 0.3696], ["N", 0.5, 0.8333, 0.3696], ["N", 0.5, 0.3333, 0.3696], ["N", 0.6667, 0.6667, 0.3696], ["N", 0.8333, 1.0, 0.3696], ["N", 0.6667, 0.1667, 0.3696], ["N", 0.8333, 0.5, 0.3696], ["N", 0.0, 0.8333, 0.3696], ["N", 1.0, 0.3333, 0.3696], ["H", 0.3333, 1.0, 0.3475], ["H", 0.1667, 0.1667, 0.3475], ["H", 0.3333, 0.5, 0.3475], ["H", 0.5, 0.8333, 0.3475], ["H", 0.6667, 0.6667, 0.3475], ["H", 0.6667, 0.1667, 0.3475], ["H", 0.8333, 0.5, 0.3475], ["H", 0.0, 0.8333, 0.3475], ["H", 1.0, 0.3333, 0.3475], ["Ga", 0.0026, 0.496, 0.9989], ["Ga", 0.1691, 0.832, 0.0011], ["Ga", 0.0035, 0.9976, 0.9979], ["Ga", 0.1685, 0.3301, 0.0011], ["Ga", 0.3396, 0.6662, 0.9998], ["Ga", 0.3412, 0.1632, 0.0029], ["Ga", 0.5015, 0.4982, 0.9977], ["Ga", 0.6701, 0.83, 0.9973], ["Ga", 0.505, 0.9953, 0.0042], ["Ga", 0.672, 0.3337, 0.0004], ["Ga", 0.836, 0.6642, 0.9994], ["Ga", 0.8353, 0.1658, 0.9982], ["N", 0.1685, 0.6636, 0.0128], ["N", 0.3359, 0.9956, 0.0159], ["N", 0.1717, 0.1633, 0.0136], ["N", 0.3363, 0.4978, 0.0137], ["N", 0.5049, 0.8287, 0.015], ["N", 0.5054, 0.333, 0.0137], ["N", 0.669, 0.6638, 0.013], ["N", 0.8375, 0.0002, 0.012], ["N", 0.67, 0.1665, 0.0142], ["N", 0.8392, 0.4995, 0.014], ["N", 0.0023, 0.8318, 0.0136], ["N", 0.0017, 0.3306, 0.014], ["Ga", 0.1667, 0.6657, 0.0558], ["Ga", 0.3332, 0.9992, 0.0575], ["Ga", 0.1665, 0.1658, 0.0562], ["Ga", 0.3344, 0.4999, 0.0559], ["Ga", 0.5009, 0.8317, 0.0566], ["Ga", 0.5015, 0.3346, 0.0562], ["Ga", 0.6667, 0.6665, 0.0553], ["Ga", 0.8335, 0.9999, 0.055], ["Ga", 0.6681, 0.1676, 0.0565], ["Ga", 0.8347, 0.5007, 0.0561], ["Ga", 0.9997, 0.8332, 0.0559], ["Ga", 0.9997, 0.3329, 0.0561], ["N", 0.0, 0.5, 0.0703], ["N", 0.1667, 0.8333, 0.0703], ["N", 0.0, 0.0, 0.0703], ["N", 0.1667, 0.3333, 0.0703], ["N", 0.3333, 0.6667, 0.0703], ["N", 0.3333, 0.1667, 0.0703], ["N", 0.5, 0.5, 0.0703], ["N", 0.6667, 0.8333, 0.0703], ["N", 0.5, 0.0, 0.0703], ["N", 0.6667, 0.3333, 0.0703], ["N", 0.8333, 0.6667, 0.0703], ["N", 0.8333, 0.1667, 0.0703], ["Ga", 0.0, 0.5, 0.1128], ["Ga", 0.1667, 0.8333, 0.1128], ["Ga", 0.0, 0.0, 0.1128], ["Ga", 0.1667, 0.3333, 0.1128], ["Ga", 0.3333, 0.6667, 0.1128], ["Ga", 0.3333, 0.1667, 0.1128], ["Ga", 0.5, 0.5, 0.1128], ["Ga", 0.6667, 0.8333, 0.1128], ["Ga", 0.5, 0.0, 0.1128], ["Ga", 0.6667, 0.3333, 0.1128], ["Ga", 0.8333, 0.6667, 0.1128], ["Ga", 0.8333, 0.1667, 0.1128], ["N", 0.1667, 0.6667, 0.1266], ["N", 0.3333, 1.0, 0.1266], ["N", 0.1667, 0.1667, 0.1266], ["N", 0.3333, 0.5, 0.1266], ["N", 0.5, 0.8333, 0.1266], ["N", 0.5, 0.3333, 0.1266], ["N", 0.6667, 0.6667, 0.1266], ["N", 0.8333, 1.0, 0.1266], ["N", 0.6667, 0.1667, 0.1266], ["N", 0.8333, 0.5, 0.1266], ["N", 0.0, 0.8333, 0.1266], ["N", 1.0, 0.3333, 0.1266], ["Ga", 0.1667, 0.6667, 0.1691], ["Ga", 0.3333, 1.0, 0.1691], ["Ga", 0.1667, 0.1667, 0.1691], ["Ga", 0.3333, 0.5, 0.1691], ["Ga", 0.5, 0.8333, 0.1691], ["Ga", 0.5, 0.3333, 0.1691], ["Ga", 0.6667, 0.6667, 0.1691], ["Ga", 0.8333, 1.0, 0.1691], ["Ga", 0.6667, 0.1667, 0.1691], ["Ga", 0.8333, 0.5, 0.1691], ["Ga", 0.0, 0.8333, 0.1691], ["Ga", 1.0, 0.3333, 0.1691], ["N", 0.0, 0.5, 0.183], ["N", 0.1667, 0.8333, 0.183], ["N", 0.0, 0.0, 0.183], ["N", 0.1667, 0.3333, 0.183], ["N", 0.3333, 0.6667, 0.183], ["N", 0.3333, 0.1667, 0.183], ["N", 0.5, 0.5, 0.183], ["N", 0.6667, 0.8333, 0.183], ["N", 0.5, 0.0, 0.183], ["N", 0.6667, 0.3333, 0.183], ["N", 0.8333, 0.6667, 0.183], ["N", 0.8333, 0.1667, 0.183], ["Ga", 0.0, 0.5, 0.2255], ["Ga", 0.1667, 0.8333, 0.2255], ["Ga", 0.0, 0.0, 0.2255], ["Ga", 0.1667, 0.3333, 0.2255], ["Ga", 0.3333, 0.6667, 0.2255], ["Ga", 0.3333, 0.1667, 0.2255], ["Ga", 0.5, 0.5, 0.2255], ["Ga", 0.6667, 0.8333, 0.2255], ["Ga", 0.5, 0.0, 0.2255], ["Ga", 0.6667, 0.3333, 0.2255], ["Ga", 0.8333, 0.6667, 0.2255], ["Ga", 0.8333, 0.1667, 0.2255], ["N", 0.1667, 0.6667, 0.2394], ["N", 0.3333, 1.0, 0.2394], ["N", 0.1667, 0.1667, 0.2394], ["N", 0.3333, 0.5, 0.2394], ["N", 0.5, 0.8333, 0.2394], ["N", 0.5, 0.3333, 0.2394], ["N", 0.6667, 0.6667, 0.2394], ["N", 0.8333, 1.0, 0.2394], ["N", 0.6667, 0.1667, 0.2394], ["N", 0.8333, 0.5, 0.2394], ["N", 0.0, 0.8333, 0.2394], ["N", 1.0, 0.3333, 0.2394], ["H", 0.3333, 1.0, 0.2615], ["H", 0.1667, 0.1667, 0.2615], ["H", 0.3333, 0.5, 0.2615], ["H", 0.5, 0.8333, 0.2615], ["H", 0.6667, 0.6667, 0.2615], ["H", 0.6667, 0.1667, 0.2615], ["H", 0.8333, 0.5, 0.2615], ["H", 0.0, 0.8333, 0.2615], ["H", 1.0, 0.3333, 0.2615], ["O", 0.3332, 0.684, 0.9026], ["O", 0.6259, 0.7851, 0.8832], ["O", 0.4877, 0.5021, 0.648], ["Si", 0.7496, 0.5704, 0.7632], ["Er", 0.2644, 0.9288, 0.8773], ["Si", 0.3507, 0.9896, 0.9504], ["O", 0.3038, 0.3649, 0.7915], ["O", 0.3264, 0.84, 0.7646], ["Er", 0.3646, 0.3186, 0.7388], ["O", 0.8901, 0.3136, 0.6862], ["O", 0.2705, 0.1224, 0.7173], ["O", 0.8051, 0.701, 0.9017], ["Er", 0.5426, 0.9241, 0.7848], ["Er", 0.0699, 0.083, 0.7032], ["O", 0.991, 0.0104, 0.7449], ["O", 0.3961, 0.1742, 0.768], ["O", 0.5187, 0.148, 0.6934], ["Si", 0.5821, 0.0696, 0.8416], ["O", 0.6534, 0.9795, 0.8302], ["O", 0.1953, 0.8611, 0.9604], ["O", 0.7094, 0.6388, 0.8465], ["O", 0.1632, 0.9702, 0.8412], ["O", 0.1088, 0.7769, 0.6493], ["O", 0.8564, 0.2572, 0.7387], ["Er", 0.9073, 0.3278, 0.8708], ["O", 0.1058, 0.1605, 0.8177], ["O", 0.6815, 0.2227, 0.8551], ["Er", 0.2096, 0.1766, 0.9384], ["Er", 0.3195, 0.1601, 0.8134], ["Er", 0.862, 0.0146, 0.8213], ["O", 0.632, 0.353, 0.6527], ["O", 0.7754, 0.1123, 0.6451], ["O", 0.82, 0.2879, 0.7936], ["Si", 0.8359, 0.3358, 0.946], ["O", 0.4998, 0.4755, 0.9585], ["O", 0.8204, 0.1928, 0.9591], ["Er", 0.9538, 0.7537, 0.8289], ["Si", 0.9629, 0.8729, 0.7609], ["Er", 0.9503, 0.4796, 0.7207], ["O", 0.1369, 0.0147, 0.9042], ["O", 0.8157, 0.3415, 0.9116], ["O", 0.0327, 0.9987, 0.9586], ["Er", 0.4489, 0.7427, 0.8544], ["Si", 0.1599, 0.756, 0.7713], ["Er", 0.3691, 0.0188, 0.7328], ["O", 0.1156, 0.4144, 0.8231], ["O", 0.9648, 0.0253, 0.647], ["O", 0.137, 0.5231, 0.6896], ["O", 0.846, 0.663, 0.9596], ["O", 0.4654, 0.9594, 0.8633], ["O", 0.8164, 0.5727, 0.7951], ["O", 0.8981, 0.6052, 0.6914], ["O", 0.3256, 0.2424, 0.8589], ["Si", 0.8205, 0.0073, 0.6598], ["Si", 0.491, 0.2532, 0.6739], ["O", 0.5051, 0.0792, 0.8113], ["O", 0.9329, 0.156, 0.8594], ["Er", 0.0008, 0.8183, 0.9312], ["O", 0.0152, 0.8781, 0.6897], ["O", 0.2172, 0.3275, 0.7115], ["O", 0.1127, 0.7317, 0.805], ["O", 0.4765, 0.9718, 0.9645], ["Si", 0.7481, 0.7521, 0.8742], ["Si", 0.18, 0.648, 0.8878], ["O", 0.0374, 0.2727, 0.7757], ["Er", 0.5056, 0.5358, 0.8095], ["Si", 0.387, 0.3884, 0.8778], ["Si", 0.5284, 0.7834, 0.6728], ["Er", 0.6624, 0.565, 0.6782], ["O", 0.3412, 0.6637, 0.9599], ["O", 0.2677, 0.3472, 0.9035], ["O", 0.077, 0.5963, 0.7587], ["O", 0.7566, 0.4469, 0.7449], ["Si", 0.0246, 0.4119, 0.6666], ["Si", 0.1441, 0.3115, 0.8032], ["O", 0.8863, 0.8853, 0.8576], ["O", 0.1262, 0.3571, 0.6494], ["O", 0.1654, 0.3173, 0.9613], ["O", 0.5396, 0.9111, 0.6903], ["Er", 0.2055, 0.4872, 0.9341], ["O", 0.5303, 0.6621, 0.6927], ["O", 0.3814, 0.989, 0.917], ["O", 0.5399, 0.3469, 0.8175], ["O", 0.3555, 0.1799, 0.6522], ["O", 0.4956, 0.3723, 0.697], ["O", 0.7808, 0.0423, 0.7786], ["O", 0.654, 0.8268, 0.9585], ["O", 0.8988, 0.5043, 0.8464], ["Er", 0.6677, 0.511, 0.9336], ["O", 0.1118, 0.7375, 0.9014], ["O", 0.1075, 0.8594, 0.7572], ["O", 0.9266, 0.8749, 0.7957], ["O", 0.5399, 0.4215, 0.8912], ["O", 0.8373, 0.6995, 0.648], ["Er", 0.0952, 0.1029, 0.8665], ["O", 0.3564, 0.1352, 0.9617], ["Si", 0.8697, 0.207, 0.7702], ["Er", 0.5049, 0.8295, 0.9333], ["Er", 0.7025, 0.1243, 0.7051], ["O", 0.7094, 0.3601, 0.9601], ["O", 0.4103, 0.5134, 0.8554], ["Er", 0.9924, 0.4991, 0.8051], ["O", 0.9936, 0.465, 0.9576], ["O", 0.4919, 0.7236, 0.8082], ["O", 0.579, 0.0851, 0.7498], ["O", 0.5803, 0.5106, 0.7657], ["O", 0.0908, 0.4827, 0.8939], ["O", 0.832, 0.7247, 0.7483], ["O", 0.9662, 0.4759, 0.6432], ["Er", 0.6196, 0.272, 0.7784], ["Er", 0.3139, 0.4798, 0.6795], ["O", 0.8354, 0.0283, 0.6939], ["Si", 0.978, 0.7448, 0.6706], ["Er", 0.6741, 0.4208, 0.8541], ["O", 0.2306, 0.7144, 0.8561], ["O", 0.3929, 0.7003, 0.6506], ["O", 0.6767, 0.8475, 0.6503]]}, "definitions": "The barrier for holes is the channel's valence edge less the insulator's, and that for electrons is the insulator's conduction edge less the channel's. By our own rule, the glass's valence edge passes over one filled level for every 20 anions, which in oxides usually puts it 0.2 to 0.7 eV under the highest, and with nitrogen can put it further. Its conduction edge passes over up to as many empty levels that are spread over fewer than ten atoms.", "run_times": ["r²SCAN and HSE06 on the channel's crystal in our DFT code (4 atoms): 11 s on 16 vCPUs (Intel Xeon).", "melt, quench and vibrations of the glass with PET-MAD, 6 runs (108 atoms): 852 to 1,133 s each on 4 vCPUs (Intel Xeon).", "r²SCAN relaxation of the glass in our DFT code, 6 runs (108 atoms): 168 to 344 s each on 16 vCPUs (AMD EPYC).", "levels of the glass in our DFT code, once with HSE06 and twice with dielectric-dependent PBE0, 6 runs (108 atoms): 267 to 700 s each on 16 vCPUs (AMD EPYC, Intel Xeon).", "melt and quench of the insulator on the channel with PET-MAD, 10 runs (285 atoms): 665 to 1,857 s each on 16 vCPUs (AMD EPYC, Intel Xeon).", "r²SCAN relaxation of the stack in our DFT code, 10 runs (375 atoms): 741 to 1,275 s each on 16 vCPUs (Intel Xeon)."]}